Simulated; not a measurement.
{"formula": "AlTaO4", "space_group": "Pbcn", "property": "point defect", "of": {"defect": "interstitial H"}, "method": {"name": "DD-RSH-CAM supercell at one k-point, with the atoms held where r²SCAN left them after a search in PBEsol, and corrected for its size", "program": "VASP 6.6.1, with our DFT code for the band gap and the permittivities, and pydefect 0.10.1 for the correction", "known_error": "This sort of defect wasn't checked systematically, but donors' levels deeper than 0.1 eV were 0.4 eV from measured ones on average, and anion vacancies' 0.2 eV."}, "notes": ["Charges from +1 to −1 were calculated, in a supercell of 96 atoms whose images lie 9.5 Å apart. There, at one mean-value k-point, away from Γ, VASP relaxed twelve defect structures with PBEsol, and then, with r²SCAN, the best at each charge that the defect held. A relaxation stops, often at its first step in the second functional, once it is predicted to gain under 4 meV more in the first or 8 meV in the second, and that gain is counted. One that runs out of steps may have up to 50 meV left. The size correction (after Kumagai and Oba) uses a static permittivity of 17 to 46 by axis.", "Only its likeliest places were calculated, so a lower one may have been missed. Only the nearest neighbours are listed, so longer bonds may be left out.", "The remaining notes are on the crystal's structure and ground state.", "In a wide-gap oxide of Ti, V, Nb, Ta, Mo or W, the gap in r²SCAN is typically 0 to 15% below the measured edge of absorption, by our tests."], "caution": "Some of these results are doubtful; see the notes after them.", "values": {"host_band_gap_eV": 6.17, "stable_charges": [1, 0, -1], "further_charges_may_be_stable": true, "transition_levels": [{"charges": "+1/0", "above_valence_band_eV": 5.43, "below_conduction_band_eV": 0.74}, {"charges": "0/-1", "above_valence_band_eV": 6.17, "below_conduction_band_eV": 0.0}]}, "structure": {"cell": {"a": 4.473, "b": 11.286, "c": 4.759}, "sites": [["Al", "4c", 0, 0.0651, 0.25], ["Ta", "4c", 0, 0.3319, 0.25], ["O", "8d", 0.2261, 0.1873, 0.081], ["O", "8d", 0.2329, 0.0573, 0.5771]], "relaxed_in": "r²SCAN", "starting_structure": "a measured one from the Crystallography Open Database"}, "ground_state": {"method": "r²SCAN", "program": "our DFT code", "energy_above_hull_meV_per_atom": 0, "magnetic_order": "none"}, "notes_on_the_results": {"notes": ["VASP then ran DD-RSH-CAM on three of the defect's structures and on the perfect cell, with the atoms held. Those are the states that were stable in r²SCAN or might become so, and the hybrid hasn't tested any other charge. The valence-band top is the perfect cell's highest level, moved by r²SCAN's step from its k-point to the true top, and the gap of 6.2 eV is DD-RSH-CAM's by our DFT code. These values leave out spin–orbit coupling, which narrows the ground state's gap by 0.02 eV. DD-RSH-CAM's share of exact exchange falls from 100% at short range to 22% at long range, which is the inverse of the crystal's electronic permittivity, and is half way between at 0.3 Å. Where a band edge is made of d levels whose shell isn't full, DD-RSH-CAM's gap can be far too wide: by 1 to 3 eV in the monoxides from MnO to NiO (Liu et al., 2020, J. Phys.: Condens. Matter 32, 015502). In our tests it is 0.7 eV too wide in TiO₂, whose shell is empty, and in LiCoO₂, whose cobalt has no moment, it is 6.5 eV where HSE06 gives 4.2.", "As the Fermi level rises through the gap, the defect's charge goes from +1 to 0, then −1. (+1/0) lies 5.43 eV above the valence-band top and 0.74 eV below the conduction-band bottom. (0/−1) lies 6.17 eV above the valence-band top and 0.00 eV below the conduction-band bottom.", "Counting from the valence-band top, the study from r²SCAN's energies, in HSE06's gap of 5.0 eV, has (+1/0) at 4.46 eV. That puts (+1/0) 0.50 eV below HSE06's conduction-band bottom. That study's energy at a charge of 0 isn't plain r²SCAN's, whose self-interaction tends to spread a carrier. The trapped electron's energy is taken from its orbital, as calculated in the same structure without that carrier.", "At a charge of +1, it has 1 O at 1.03 Å. At a charge of 0, with one unpaired electron and 80% of the atoms' spin on one Ta, it has 1 O at 1.01 Å. At a charge of −1, it has 2 Ta at 1.74 to 1.91 Å and 3 O at 1.81 to 2.06 Å.", "With self-interaction taken out, the study in r²SCAN traps an electron 0.50 eV from the conduction-band bottom, at a charge of 0. Methods can differ by half an eV or more on such a carrier, even on one structure.", "No starting structure put a second electron into the first one's distortion, so a state with two may lie lower than any here, which would deepen its level or add one.", "The level (0/−1) lies so near the conduction-band bottom that the charge −1 may not be stable. In the study in r²SCAN, the last electron at a charge of −1 is bound hardly more deeply, if at all, than one that traps itself in the perfect crystal, which gains 0.25 eV with its self-interaction avoided. So it may belong or pass to the host, and that charge may not be stable."]}, "run_times": {"this_property": ["Our DFT code, r²SCAN DFPT permittivity and Born charges with their ground state (24 atoms, 40 k-points, further k-points of its own for the field's response): 11 s on 16 vCPUs (AMD EPYC).", "Our DFT code, RPA@r²SCAN dielectric matrix at one q-point with its ground state (24 atoms, 4 k-points, 1,002 empty bands, 150 eV screening cutoff): 25 s on 16 vCPUs (AMD EPYC).", "Our DFT code, DD-RSH-CAM single point (24 atoms, 30 k-points): 66 s on 16 vCPUs (AMD EPYC).", "Our DFT code, DD-RSH-CAM's screened stand-in single point with band energies (24 atoms, 30 k-points, bands at 3 k-points): 82 s on 16 vCPUs (AMD EPYC).", "Our DFT code, r²SCAN single point (24 atoms, 40 k-points): 12 s on 4 vCPUs (Intel Xeon Platinum 8259CL).", "Our DFT code, HSE06 single point with band energies (24 atoms, 30 k-points, bands at 3 k-points): 61 s on 16 vCPUs (AMD EPYC).", "Our DFT code, r²SCAN single point with band energies (24 atoms, 108 k-points, bands at 4 k-points): 14 s on 4 vCPUs (AMD EPYC).", "Our DFT code, r²SCAN DFPT Γ-point phonons, permittivity and Born charges with their ground state (24 atoms, 40 k-points, further k-points of its own for the field's response): 39 s on 16 vCPUs (AMD EPYC).", "pydefect, finite-size charge corrections, 21 runs: 2 to 5 s each on 4 vCPUs, summing to 58 s.", "Its runs, timed or not, include those on the perfect crystal, and the semilocal search for the defect's structures."]}}